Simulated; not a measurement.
{"formula": "Hf3Zr4Co2", "space_group": "C2/m", "property": "orbital make-up of the electronic states", "method": {"name": "r²SCAN, with Löwdin's projections of the states", "program": "our DFT code", "known_error": "In our tests on 61 crystals, our DFT code and VASP agreed within 0.05 eV on a centre and 1 point on a share nine times in ten, but another choice of orbitals often changes a share by 10 to 60% of itself, and typically moves a centre by 0.1 eV, or by 0.3 for an early metal's d and 0.7 for a metal's p."}, "notes": ["Our DFT code projects the states on free atoms' orbitals, made orthogonal by Löwdin's method, and our own script averages over energy, so counts and shares are approximate.", "A shell's centre is the mean energy of the middle 80% of its filled states, over all its element's atoms, and its marks are the means around their 10% and 90% points. Its count includes its share of the bonds, so a formally empty shell has one too.", "Energies are from the Fermi level, and states are counted down to −12 eV, or −17 for Hf 5d and Zr 4d. A shell may have gaps between its marks, so its centre is a mean and needn't be a level. Weight in a distant band can pull a mark far out, and the centre too.", "Densities of states are of both spins, and are converged to about 5%, except beside narrow peaks and in dips. Those at the Fermi level are averaged over about 0.1 eV, so beside a steep edge they take in its tail.", "The rest of the states lies in shells that aren't named, such as most elements' outer s, or in no orbital, as between the atoms. Most metals' empty p shells aren't projected on, so their neighbours' counts and shares take in part of that weight.", "These states are calculated without spin–orbit coupling, which would split Hf 5d.", "The remaining notes are on the crystal's structure and ground state.", "r²SCAN puts the magnetic metals Cr, Fe and Co too low in energy beside many of their compounds, so one that has been made can seem unstable, most of all where that element is among its competing phases."], "structure": {"cell": {"a": 16.157, "b": 3.214, "c": 7.982, "beta": 116.86}, "sites": [["Hf", "2a", 0, 0, 0], ["Hf", "4i", 0.0761, 0, 0.694], ["Zr", "4i", 0.2353, 0, 0.1747], ["Zr", "4i", 0.3844, 0, 0.6182], ["Co", "4i", 0.386, 0, 0.0365]], "relaxed_in": "r²SCAN", "starting_structure": "a calculated one from the Alexandria database"}, "values": {"filled_shells": {"Hf 5d": {"electrons_per_atom": 3.1, "centre_eV": -1.9, "lower_mark_eV": -3.5, "upper_mark_eV": -0.4}, "Zr 4d": {"electrons_per_atom": 3.1, "centre_eV": -1.49, "lower_mark_eV": -3.2, "upper_mark_eV": -0.3}, "Co 3d": {"electrons_per_atom": 7.9, "centre_eV": -2.15, "lower_mark_eV": -3.1, "upper_mark_eV": -1.0}}, "states_at_the_fermi_level_per_eV_per_atom": 0.94, "mean_states_per_eV_per_atom_in_ranges_from_the_fermi_level": {"−1.5 to 0 eV": 1.14, "−0.3 to 0 eV": 1.03, "0 to 0.3 eV": 1.04, "0 to 1.5 eV": 0.95}, "shares_at_the_fermi_level_percent": {"Zr 4d": 49, "Hf 5d": 24, "Co 3d": 12, "the rest": 16}, "states_at_the_fermi_level_per_eV_per_atom_of_its_element": {"Hf 5d": 0.66, "Zr 4d": 1.03, "Co 3d": 0.51}}, "ground_state": {"method": "r²SCAN", "program": "our DFT code", "energy_above_hull_meV_per_atom": 135, "magnetic_order": "none"}, "notes_on_the_results": {"notes": ["Within 1.5 eV of the Fermi level the density of states, per eV and atom and averaged over about 0.1 eV, is highest (1.41) at the upper end of that range. Within 1.5 eV of the Fermi level it is lowest (0.77) at +1.00 eV."]}, "run_times": {"this_property": ["Our DFT code, r²SCAN single point with density of states (9 atoms, 605 k-points, 3,969-point k-mesh for the density of states): 3.0 min on 16 vCPUs (Intel Xeon)."]}}